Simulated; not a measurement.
{"formula": "Na3LaTi2Nb2O12", "space_group": "C2", "property": "Bader charges", "method": {"name": "r²SCAN, with Bader's analysis of the density", "program": "our DFT code", "known_error": "In our tests on over 100 crystals, our DFT code's and VASP's mean charges of an element differed by 0.01 e in the median, and by about 0.3 e at most, in perchlorates, where our DFT code's match a calculation with all the electrons."}, "notes": ["Sites are numbered by element in the order of the structure's list, and are given only where an element's atoms differ by 0.05 e or more.", "A Bader charge is not an oxidation state: in a salt it's usually smaller, and in an alloy it also counts how the atoms share the space.", "Our own script averages the atoms' charges, and gives any maximum of the density on a bond between two like atoms of a non-metal or metalloid to those atoms.", "The remaining notes are on the crystal's structure and ground state.", "The gap in r²SCAN is typically 20 to 30% too narrow, by our tests."], "values": {"mean_charges_e": {"Na": 0.9, "La": 2.17, "Ti": 2.35, "Nb": 2.85, "O": -1.27}, "charges_of_unlike_sites_e": {"O1": -1.29, "O2": -1.28, "O3": -1.24, "O4": -1.26, "O5": -1.25, "O6": -1.3}, "mean_basin_volumes_Å3": {"Na": 8.4, "La": 17.0, "Ti": 6.9, "Nb": 8.9, "O": 13.6}}, "structure": {"cell": {"a": 7.685, "b": 7.943, "c": 7.782, "beta": 90.14}, "sites": [["Na", "2a", 0, 0, 0], ["Na", "2a", 0, 0.4735, 0], ["Na", "2b", 0, 0.4676, 0.5], ["La", "2b", 0, 0.9815, 0.5], ["Ti", "4c", 0.2467, 0.7306, 0.7491], ["Nb", "4c", 0.2466, 0.7341, 0.2391], ["O", "4c", 0.0005, 0.2176, 0.2887], ["O", "4c", 0.0023, 0.7948, 0.7755], ["O", "4c", 0.2179, 0.5023, 0.2571], ["O", "4c", 0.2146, 0.2473, 0.0029], ["O", "4c", 0.2215, 0.5039, 0.7412], ["O", "4c", 0.2173, 0.7581, 0.5015]], "relaxed_in": "r²SCAN", "starting_structure": "a calculated one from the Alexandria database"}, "ground_state": {"method": "r²SCAN", "program": "our DFT code", "energy_above_hull_meV_per_atom": 16, "magnetic_order": "none"}, "run_times": {"this_property": ["Our DFT code, r²SCAN single point with Bader charges (20 atoms, 150 k-points): 26 s on 16 vCPUs (Intel Xeon)."]}}